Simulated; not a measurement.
{"formula": "YNiAl", "space_group": "P-62m", "property": "the formation energy and the cohesive energy", "method": {"name": "the RPA on formation and cohesion, starting from the crystal as relaxed in r²SCAN", "program": "VASP 6.6.1", "as_run": ["VASP calculated the energy by the RPA, with exact exchange, on r²SCAN's orbitals, for the structure that r²SCAN relaxed, and moved no atom."], "by_quantity": ["formation energy, cohesive energy: RPA"], "in_general": "Exact exchange plus correlation in the random-phase approximation (RPA), on r²SCAN's orbitals, for the relaxed crystal, its elements and most free atoms, without vibrations. It takes metals and magnets. In our tests it missed 41 measured formation enthalpies by 0.05 eV per atom on average, and r²SCAN by 0.07. Twelve light insulators' cohesive energies were 0.1 to 0.4 eV per atom below the measurements in Goldzak et al. (2022). VASP gives the exchange and correlation energies. In a second check, our DFT code repeats them for the crystal and most elements, but no free atom. Our own scripts combine and extrapolate runs with several cutoffs, k-meshes, boxes and frozen cores.", "caveats": ["The error is judged from the changes with the k-mesh and from tests against a second program. The cohesive energy's error also has an allowance for the free atoms, which is largest, and partly a guess, for an open d shell. Both errors leave out the RPA's own error.", "The RPA's orbitals, r²SCAN's and not PBEsol's, were chosen here partly because they matched measured energies and volumes slightly better, in tests that may have included this crystal."]}, "notes": ["VASP calculated the energy by the RPA, with exact exchange, on r²SCAN's orbitals, for the structure that r²SCAN relaxed, and moved no atom.", "The exact exchange has a correction for the frozen outer core of Al, from separate runs with and without those shells in the valence.", "The error is judged from the changes with the k-mesh and from tests against a second program. The cohesive energy's error also has an allowance for the free atoms, which is largest, and partly a guess, for an open d shell. Both errors leave out the RPA's own error. Between two forms of one formula the elements cancel, which usually leaves an error of 0.01 to 0.025 eV per atom. The calculations went as far as 45 k-points for YNiAl, with reduced cutoffs on the finest mesh."], "structure": {"cell": {"a": 7.017, "c": 3.811}, "sites": [["Y", "3f", 0.418, 0, 0], ["Ni", "1a", 0, 0, 0], ["Ni", "2d", "1/3", "2/3", 0.5], ["Al", "3g", 0.766, 0, 0.5]], "relaxed_in": "r²SCAN", "starting_structure": "a calculated one from the Materials Project"}, "values": {"formation_energy_by_the_RPA_in_eV_per_atom": -0.62, "cohesive_energy_by_the_RPA_in_eV_per_atom": 4.54}, "notes_on_the_results": {"notes": ["Formation energy by the RPA: −0.62 ± 0.04 eV per atom, from hcp Y (space group P6_3/mmc), ferromagnetic fcc Ni (space group Fm-3m) and fcc Al (space group Fm-3m), whose energies were found beforehand. r²SCAN makes the moments of metallic Ni too large, so the magnetic part of its energy is the RPA's on PBEsol's orbitals, which in VASP changes the metal's energy by only 0.001 eV for each Ni atom. Solid Y, Ni and Al are as r²SCAN+rVV10 relaxed them.", "r²SCAN itself gives a formation energy of −0.590 eV per atom. From the RPA's forms of the elements, without the false moments that it gives metallic Y, it would give about −0.60.", "Cohesive energy by the RPA: 4.54 ± 0.23 eV per atom, from free atoms, without zero-point motion. For comparison, it gives 4.3 ± 0.3 for hcp Y, 4.3 ± 0.6 for ferromagnetic fcc Ni and 3.22 for fcc Al, in eV per atom.", "r²SCAN itself gives a cohesive energy of 4.71 eV per atom. On the same structure as the RPA, exact exchange alone gives 0.3 eV per atom."], "on_the_method": {"uncertainty_of_the_calculation": {"formation energy": "0.04 eV per atom", "cohesive energy": "0.23 eV per atom"}}}, "run_times": {"this_calculation": ["Choice of k-meshes: 1 s on 4 vCPUs (AMD EPYC).", "VASP, r²SCAN ground state (9 atoms, 2,592 k-points): 58 min on 16 vCPUs (AMD EPYC).", "VASP, RPA@r²SCAN total energy with its ground state (9 atoms, 12 k-points, 460 eV cutoff, all bands, 307 eV response cutoff): 62 min on 32 vCPUs (AMD EPYC).", "VASP, EXX@r²SCAN energy with its ground state, 2 runs (9 atoms, 12 k-points): 94 s to 3.5 min each on 16 vCPUs (AMD EPYC).", "VASP, RPA@r²SCAN total energy at reduced cutoffs with its ground state (9 atoms, 12 k-points, 380 eV cutoff, bands to 203 eV, 138 eV response cutoff): 7.9 min on 16 vCPUs (AMD EPYC).", "VASP, RPA@r²SCAN total energy at reduced cutoffs with its ground state, 2 runs (9 atoms, 380 eV cutoff, bands to 203 eV, 138 eV response cutoff): 8.0 min (20 k-points) and 26 min (45 k-points) on 32 vCPUs (AMD EPYC).", "Together these used 70 vCPU-hours."]}}